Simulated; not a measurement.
{"formula": "AlAs", "space_group": "F-43m", "property": "relaxed structure and ground state", "method": {"name": "rev-vdW-DF2", "program": "VASP 6.6.1", "in_general": "The crystal is relaxed with density functional theory in VASP, a plane-wave PAW code, using rev-vdW-DF2, a nonlocal van der Waals functional, with spin. DFT starts from a learned potential's guess (PET-MAD or PET-OMat) where that lies near the starting structure, and from the starting structure too where the guess goes far. A few collinear magnetic orders are tried wherever a moment survives, and the relaxation keeps the starting symmetry unless such an order lowers it. All this is at 0 K, for perfectly ordered crystals, without zero-point energy, spin–orbit coupling or a Hubbard U. VASP gives the energies, forces and stresses, and our own optimiser moves the atoms and the cell, with the stress corrected for the finite cutoff."}, "values": {"volume_Å3_per_atom": 23.18, "density_g_per_cm3": 3.65, "formation_energy_eV_per_atom": -0.528, "band_gap_eV": 1.5, "least_direct_gap_eV": 1.86, "magnetic_order": "none"}, "structure": {"cell": {"a": 5.703}, "sites": [["Al", "4a", 0, 0, 0], ["As", "4c", 0.25, 0.25, 0.25]], "relaxed_in": "rev-vdW-DF2", "starting_structure": "a measured one from the Crystallography Open Database", "before_relaxation": {"space_group": "F-43m", "cell": {"a": 5.661}, "sites": [["Al", "4a", 0, 0, 0], ["As", "4c", 0.25, 0.25, 0.25]]}}, "measured": ["Measured at an unlisted temperature: a = 5.661 Å (Leszczynski et al., Crystal Research and Technology 27, 97, 1992; COD 1540257). The relaxed volume is 2.2% larger."], "notes_on_the_results": {"notes": ["Relaxed AlAs: space group F-43m, 2 atoms in the primitive cell, 23.18 Å³ per atom, 3.65 g/cm³", "Neighbours: Al has 4 As at 2.47 Å [AlAs₄ tetrahedron]. As has 4 Al at 2.47 Å.", "Formation energy: −0.528 eV per atom, from fcc Al (space group Fm-3m) and grey As (space group R-3m).", "Magnetism: no moments survive from a start with parallel spins.", "Band gap (rev-vdW-DF2): 1.50 eV, indirect, from Γ to X. The least direct gap is 1.86 eV, at Γ."]}, "run_times": {"this_calculation": ["VASP, rev-vdW-DF2 single point, 2 runs (2 atoms): 12 s (5×5×5 k-mesh, spin-polarised, light settings) and 13 s (432 k-points) on 16 vCPUs.", "The learned potential PET-OMat, finite-difference Hessian to precondition DFT's relaxation (2 atoms): 9 s on 4 vCPUs (AMD EPYC).", "VASP, rev-vdW-DF2 relaxation (2 atoms, 5×5×5 k-mesh, 3 steps): 15 s on 16 vCPUs (AMD EPYC).", "VASP, rev-vdW-DF2 single point with band energies (2 atoms, 6×6×6 k-mesh, bands at 85 k-points): 23 s on 16 vCPUs (AMD EPYC).", "Together these used 17 vCPU-minutes."]}}